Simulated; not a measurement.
{"formula": "Mo2N", "space_group": "I4_1/amd", "property": "vacancy", "of": {"defect": "N vacancy", "charge": 0}, "method": {"name": "r²SCAN supercell, relaxed in a fixed cell", "program": "dft", "known_error": "In 25 pure metals the vacancy's energy was 0.3 eV from the measured one on average and up to 1.1 eV off; no alloy or metallic compound was checked, and of magnetic compounds only two oxides, whose O vacancies were 0.3 and 0.9 eV too high."}, "notes": ["It is in a supercell of 72 atoms that repeats every 9.9 Å.", "In the compound the chemical potential of N is at most its element's, and wherever it is lower, the vacancy costs less by as much.", "The remaining notes are on the crystal's structure and ground state.", "A real form can lie above another if it is made at high pressure or temperature. DFT can also misrank two forms, as r²SCAN puts rutile above anatase, and hcp Co above bcc."], "caution": "The crystal's structure or ground state is in some doubt; see the notes after the results.", "values": {"formation_energy_with_its_atom_put_in_its_element_eV": 0.47, "the_same_with_no_atom_moved_eV": 1.09, "element_as": "N₂ molecules", "change_of_net_moment_muB": 0.0}, "structure": {"origin_choice": 2, "cell": {"a": 4.256, "c": 7.92}, "sites": [["Mo", "8e", 0, 0.25, 0.1389], ["N", "4a", 0, 0.75, 0.125]], "relaxed_in": "r²SCAN", "starting_structure": "a measured one from the Crystallography Open Database"}, "ground_state": {"method": "r²SCAN", "program": "dft", "energy_above_hull_meV_per_atom": 44, "magnetic_order": "none"}, "notes_on_the_results": {"notes": ["Relaxing moves the nearest atoms: 6 Mo by 0.04 to 0.21 Å inwards.", "The vacancy is set against the supercell relaxed without it, which lies 0.08 eV under the undistorted crystal. A learned potential (PET-OMat) gave DFT its first guess, and found no other low minimum by pushing the atoms around this vacancy.", "The remaining notes are on the crystal's structure and ground state.", "Another structure of this formula, one built by analogy with a form of Tc₂N, in space group P6_3/mmc, lies 25 meV per atom below the crystal."]}, "run_times": {"this_property": ["The learned potential PET-OMat, relaxations of a supercell with a vacancy (71 atoms, 1 defect position): 39 s on 16 vCPUs (AMD EPYC).", "r²SCAN relaxation in a fixed cell, 2 runs (3×3×3 k-mesh): 12 min (71 atoms, 11 steps) and 51 min (72 atoms, 17 steps) on 16 vCPUs (AMD EPYC).", "r²SCAN single point, 6 runs: from 25 s (6 atoms, 2,160 k-points) to 13 min (71 atoms, 180 k-points) on 16 vCPUs (AMD EPYC), summing to 40 min.", "r²SCAN single point (6 atoms, 324 k-points): 9 s on 4 vCPUs (AMD EPYC).", "Together these used 28 vCPU-hours.", "Its runs, timed or not, include those on the perfect crystal, but not any shared ones behind its element's energy."]}}